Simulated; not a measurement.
{"formula": "BaCaMgAs2", "space_group": "Cmc2_1", "property": "Seebeck coefficient against doping and temperature", "of": {"carriers": "holes"}, "method": {"name": "Boltzmann equation at a constant relaxation time, on HSE06's bands with spin–orbit coupling, as our own script fitted them to its levels and r²SCAN's", "program": "The DFT code and BoltzTraP2 26.3.1", "known_error": "In our tests on 16 doped crystals with gaps under 1 eV in r²SCAN, it missed 66 measured coefficients by 20 μV/K in the median, and nine in ten by under 70. Our checks add no k-points between the lines that a note describes, so a value can occasionally be off by several times what they show, above all where many bands cross near an edge, as in a supercell."}, "notes": ["Each mass is that of one parabolic band with as many holes and the same conductivity or Seebeck coefficient.", "The values without an axis are for grains of all orientations side by side.", "While one sign of carrier conducts, the coefficient depends on how the relaxation time changes with energy, and not on its length. The second set of values has scattering in proportion to the density of states, which in doped crystals missed measurements by more, nearly always falling short, and sometimes had the wrong sign.", "The highest power factor is sought among the dopings of 10¹⁷ to 10²¹ per cm³ that give the coefficient the carriers' own sign, and leave the Fermi level within 0.5 eV of the gap.", "Doping only moves the Fermi level in the static crystal's bands, which is crude at 10²¹ per cm³. Phonon drag and polarons are left out, and whether the crystal can be so doped or so heated isn't calculated."], "caution": "The crystal's structure or ground state is in some doubt; see the notes after the results.", "values": {"net_doping_per_cm3": [1e+18, 1e+19, 1e+20, 1e+21], "seebeck_coefficient_microvolt_per_K": {"300 K": [399, 211, 77, 28], "600 K": [507, 313, 147, 56], "900 K": [578, 383, 203, 82]}, "seebeck_coefficient_with_scattering_by_density_of_states_microvolt_per_K": {"300 K": [340, 153, 23, 7], "600 K": [431, 236, 69, 11], "900 K": [489, 295, 115, 17]}, "seebeck_coefficient_by_axis_microvolt_per_K": {"a": {"300 K": [406, 218, 87, 39], "600 K": [524, 330, 166, 77], "900 K": [599, 410, 232, 112]}, "b": {"300 K": [393, 204, 60, 55], "600 K": [486, 291, 119, 102], "900 K": [559, 365, 190, 138]}, "c": {"300 K": [399, 211, 77, 20], "600 K": [507, 313, 147, 40], "900 K": [575, 379, 197, 60]}}, "conductivity_over_relaxation_time_1e18_per_ohm_m_s": {"300 K": [0.07, 0.68, 5.3, 28], "600 K": [0.056, 0.55, 4.7, 27], "900 K": [0.046, 0.45, 4.0, 26]}, "conductivity_over_relaxation_time_by_axis_1e18_per_ohm_m_s": {"a": {"300 K": [0.032, 0.31, 2.7, 21], "600 K": [0.028, 0.28, 2.5, 21], "900 K": [0.025, 0.25, 2.4, 21]}, "b": {"300 K": [0.03, 0.29, 2.0, 7.2], "600 K": [0.022, 0.21, 1.6, 7.9], "900 K": [0.016, 0.16, 1.3, 8.7]}, "c": {"300 K": [0.15, 1.4, 11, 56], "600 K": [0.12, 1.2, 9.9, 53], "900 K": [0.096, 0.95, 8.5, 49]}}, "undoped_seebeck_coefficient_microvolt_per_K": {"600 K": -174, "900 K": -164}, "undoped_seebeck_coefficient_with_scattering_by_density_of_states_microvolt_per_K": {"600 K": -324, "900 K": -287}, "undoped_seebeck_coefficient_by_axis_microvolt_per_K": {"a": {"600 K": -836, "900 K": -601}, "b": {"600 K": -176, "900 K": -176}, "c": {"600 K": 638, "900 K": 415}}, "undoped_conductivity_over_relaxation_time_1e18_per_ohm_m_s": {"600 K": 3.6e-05, "900 K": 0.0031}, "undoped_conductivity_over_relaxation_time_by_axis_1e18_per_ohm_m_s": {"a": {"600 K": 5.2e-05, "900 K": 0.0046}, "b": {"600 K": 1.4e-05, "900 K": 0.0011}, "c": {"600 K": 4.3e-05, "900 K": 0.0035}}, "undoped_carriers_of_each_sign_per_cm3": {"600 K": 270000000000000.0, "900 K": 2.7e+16}, "fermi_level_below_the_valence_band_top_eV": {"300 K": [-0.05, 0.01, 0.13, 0.4], "600 K": [-0.18, -0.05, 0.1, 0.39], "900 K": [-0.33, -0.15, 0.06, 0.37]}, "conductivity_mass_in_electron_masses": {"300 K": [0.4, 0.42, 0.53, 1.0], "600 K": [0.5, 0.51, 0.6, 1.0], "900 K": [0.62, 0.63, 0.7, 1.1]}, "seebeck_mass_in_electron_masses": {"300 K": [0.48, 0.49, 0.57, 0.92], "600 K": [0.56, 0.57, 0.64, 0.94], "900 K": [0.65, 0.66, 0.71, 0.96]}, "highest_power_factor_over_relaxation_time_1e10_W_per_m_K2_s": {"300 K": 3.5, "600 K": 10, "900 K": 19}, "doping_at_that_power_factor_per_cm3": {"300 K": 3e+19, "600 K": 2e+20, "900 K": 4e+20}, "seebeck_coefficient_at_that_power_factor_microvolt_per_K": {"300 K": 130, "600 K": 117, "900 K": 126}, "gap_of_these_bands_eV": 1.19}, "structure": {"cell": {"a": 4.451, "b": 17.702, "c": 7.095}, "sites": [["Ba", "4a", 0, 0.1983, 0], ["Ca", "4a", 0, 0.0257, 0.2939], ["Mg", "4a", 0, 0.4071, 0.127], ["As", "4a", 0, 0.1631, 0.5312], ["As", "4a", 0, 0.4455, 0.5034]], "relaxed_in": "r²SCAN+rVV10", "starting_structure": "a calculated one from the Open Quantum Materials Database"}, "ground_state": {"method": "r²SCAN+rVV10", "program": "dft", "energy_above_hull_meV_per_atom": 0, "magnetic_order": "none"}, "notes_on_the_results": {"notes": ["The bands are r²SCAN's, corrected by a fit to HSE06's own levels at 42 k-points. Near the edges the fit misses a point that is left out of it by about 3 meV, on average.", "The bands have a gap of 1.19 eV, against a gap of 0.97 eV in r²SCAN with spin–orbit coupling.", "Within 0.3 eV of their top, the valence bands have maxima at Γ (one valley) and at Γ (one valley, 0.30 eV lower).", "The sums count the calculated bands' states within 1.2 eV of the band edges, with BoltzTraP2's limit on the Fermi function's argument (fd._FD_XMAX) set to 60. For the second set, our script finds the mean squared velocity at each energy in bins of 0.005 meV, on up to eight randomly shifted k-meshes.", "BoltzTraP2 interpolated the bands from 380 k-points that symmetry leaves distinct, and misses further points near the edges by about 1 meV. The crystal's lattice planes lie up to 8.9 Å apart, so each k-point near a band edge was put on a line of 16 across the zone, at right angles to those planes. As a check, the sums were repeated with lines of half as many, and with a Fourier series that is smoother from one line to the next, each time with other random shifts. That changes the given tables of Seebeck coefficients and conductivities by 1% or less, with a coefficient's size taken as at least 86 μV/K and at most 500.", "The undoped values hang on the gap, and the coefficient above all on the assumption that electrons and holes have the same relaxation time. At 600 and 900 K they hold only for a perfect crystal, since a real one's defects can outnumber so few carriers. At 300 K so few carriers cross the gap that they aren't given.", "The remaining notes are on the crystal's structure and ground state.", "At its size, the gap in r²SCAN+rVV10 is typically 20 to 40% too narrow, by our tests, and can be under half the real one."]}, "run_times": {"this_property": ["r²SCAN single point, 2 runs (10 atoms): 11 s (36 k-points) and 25 s (160 k-points) on 4 vCPUs (AMD EPYC).", "r²SCAN single point with band energies (10 atoms, 120 k-points, bands at 83 k-points): 16 s on 16 vCPUs (AMD EPYC).", "r²SCAN single point with band energies (10 atoms, 120 k-points, bands at 8 k-points): 22 s on 4 vCPUs (AMD EPYC).", "r²SCAN+SOC single point with band energies, 5 runs (10 atoms, 80 k-points): from 13 s (bands at 4 k-points) to 91 s (bands at 86 k-points) on 16 vCPUs, summing to 4.2 min.", "Gaussian-process model of a hybrid's correction to the bands, 3 runs: 2 s each on 4 vCPUs (AMD EPYC), summing to 6 s.", "HSE06+SOC single point with band energies, 4 runs (10 atoms, 36 k-points, light settings): from 74 s (bands at 6 k-points) to 3.4 min (bands at 9 k-points) on 32 vCPUs, summing to 10 min.", "r²SCAN+SOC single point with band energies, 2 runs (10 atoms, 80 k-points): 83 s (bands at 99 k-points) and 84 s (bands at 100 k-points) on 16 vCPUs (Intel Xeon).", "BoltzTraP2, band interpolation and Boltzmann transport, 3 runs (10 atoms, 16 bands): from 19 s to 26 s (both of those: 380 irreducible k-points) on 4 vCPUs (AMD EPYC), summing to 65 s.", "BoltzTraP2, band interpolation and search for valleys (10 atoms, 16 bands, 187 irreducible k-points): 5 s on 4 vCPUs (AMD EPYC).", "Together these used 7.6 vCPU-hours."]}}